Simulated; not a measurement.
{"formula": "RbU3O9", "space_group": "Cmmm", "property": "electric field gradients and quadrupole couplings", "method": {"name": "r²SCAN+U (U = 1 eV on uranium)", "program": "dft", "known_error": "In our tests on 74 crystals, none a known magnet or with a U, 83 quadrupole couplings lay typically 10% from the measured ones, but small ones can be far off, and in four salts with nearly degenerate d orbitals Fe's Mössbauer splittings were mostly 1.6 to 3 times too large."}, "notes": ["The gradients are for atoms at rest. Vzz is the tensor's principal value of largest size. A coupling is the size of eQVzz/h, for the isotope's tabulated quadrupole moment Q (Stone, IAEA, INDC(NDS)-0833, 2021). A site's number counts its element's sites in the structure's order.", "Spin–orbit coupling is left out, which can move the gradients at and beside U. In our tests it moved some heavy elements' by next to nothing, and Bi's in Bi₂Se₃ by over half.", "The gradients are those of the magnetic state, whose order, uneven filling of the orbitals or slight distortion can give a site a gradient or an asymmetry that the structure's symmetry forbids. Where it makes a site's atoms differ, the largest is given. An NQR line leaves out the hyperfine field of that order, which would split it.", "The remaining notes are on the crystal's structure and ground state.", "The ground state's moments on uranium are the spins alone, without the orbital moments that spin–orbit coupling brings. The real moments on uranium, and their order, may be quite different, or they may vanish.", "In our tests on UO₂, CeO₂ and CeF₃, the gap in r²SCAN+U was about 1 to 3 eV too narrow (against the measured gaps in Chen and Kaltsoyannis, J. Phys. Chem. C 126, 11426, 2022; Lukens et al., Chemical Science, 2023; and Itoh et al., Journal of Luminescence, 2009).", "With spin–orbit coupling a gap in r²SCAN+U is usually too narrow, so it needn't be nearer the real one than the gap without.", "r²SCAN+U can choose the wrong magnetic order, or give one to a crystal that really has none.", "With a U, an order of the f orbitals can distort a crystal far more than it really does."], "caution": "The crystal's structure or ground state is in some doubt; see the notes after the results.", "structure": {"cell": {"a": 8.109, "b": 13.84, "c": 4.172}, "sites": [["Rb", "2a", 0, 0, 0], ["U", "2c", 0.5, 0, 0.5], ["U", "4f", 0.25, 0.25, 0.5], ["O", "2b", 0.5, 0, 0], ["O", "4e", 0.25, 0.25, 0], ["O", "4j", 0, 0.21, 0.5], ["O", "8q", 0.1978, 0.3936, 0.5]], "relaxed_in": "r²SCAN+U (U = 1 eV on uranium)", "starting_structure": "a calculated one from the Alexandria database"}, "values": {"sites": {"Rb": {"Vzz_1e21_V_per_m2": 2.27, "asymmetry": 0.1, "Vzz_axis": "along c", "isotope": "87Rb", "quadrupole_coupling_size_MHz": 7.32, "highest_NQR_line_MHz": 3.66}, "U1": {"Vzz_1e21_V_per_m2": null}, "U2": {"Vzz_1e21_V_per_m2": null}, "O1": {"Vzz_1e21_V_per_m2": 2.65, "asymmetry": 0.04, "isotope": "17O", "quadrupole_coupling_size_MHz": 1.64, "highest_NQR_line_MHz": 0.493}, "O2": {"Vzz_1e21_V_per_m2": 3.65, "asymmetry": 0.31, "isotope": "17O", "quadrupole_coupling_size_MHz": 2.26, "highest_NQR_line_MHz": 0.665}, "O3": {"Vzz_1e21_V_per_m2": 2.85, "asymmetry": 0.13, "isotope": "17O", "quadrupole_coupling_size_MHz": 1.77, "highest_NQR_line_MHz": 0.528}, "O4": {"Vzz_1e21_V_per_m2": 2.59, "asymmetry": 0.63, "isotope": "17O", "quadrupole_coupling_size_MHz": 1.61, "highest_NQR_line_MHz": 0.451}}}, "ground_state": {"method": "r²SCAN+U", "program": "dft", "energy_above_hull_meV_per_atom": 20, "magnetic_order": "antiferromagnetic"}, "notes_on_the_results": {"notes": ["In 10²¹ V/m², Vzz comes out as +19.4 (asymmetry 0.10) at U1 and +13.4 (asymmetry 0.43) at U2. That isn't given as a value, since the f shell may be partly filled, and this calculation can't be relied on for which of its orbitals are filled.", "The remaining notes are on the crystal's structure and ground state.", "The crystal's relaxation began in space group P6/mmm with 13 atoms in the primitive cell, and didn't keep that symmetry.", "The electrons with a U may settle in several states, and this is the lowest that a search found in this cell."]}, "run_times": {"this_property": ["r²SCAN+U single point with electric field gradients (26 atoms, 90 k-points, spin-polarised): 87 s on 16 vCPUs (Intel Xeon)."]}}